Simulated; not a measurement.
{"material": "amorphous SiO₂/largely crystalline HfO₂ with an oxide layer of 75% Ca and 25% W", "family": "dipole layers between amorphous silica and largely crystalline hafnia", "design": {"dopant": "W", "codopant": "Ca", "share": 75}, "added_cations_1e14_per_cm2": {"Ca": 5.44, "W": 1.81}, "method": "Learned potentials made this structure. NEP89 quenched the two films, and PET-MAD relaxed them, and then, with every mass set to 25 u, melted the middle of the stack at 5000 K, held it at 3200 K for 4.5 ps, cooled it to 1400 K in 9 ps and then to 100 K, and relaxed it. r²SCAN at 500 eV (PAW, Γ point, dipole correction) then relaxed it for up to 12 steps, towards 0.12 eV/Å. Atoms tagged 0 stayed where the potentials put them, and those tagged 2 moved as one body. The undoped stacks' and crystalline oxides' values were calculated beforehand in the DFT code, with the same PAW files. A threshold shift is the vacuum step of a blank, which is the same stack with a layer of HfO₂, less this stack's.", "check_against_measurements": "This method missed its check: for six elements, differences between mean shifts were 0.32 V off, where 0.25 was allowed and predicting no change gives 0.44. That supports a large change's direction, and not its size. The other quantities are unchecked. No measured shift was compared for Ca. No measured shift was compared for W.", "limits": "There is no silicon channel, gate metal or fixed charge, and the layer was put at the interface by hand. The potentials have no explicit long-range electrostatics. PET-MAD's energies favour large dipoles more than r²SCAN's do, so it probably exaggerates differences between layers. The slab's free faces can set its gap. The melt's height is fixed by an assumed volume for each oxide, which the added thickness mostly repeats.", "note": "This is one small glass. Its step scatters from glass to glass by 0.6 to 1.2 V, depending on the layer, so only the mean of many is a prediction. A state's shares are as the DFT code divides it among the atoms, and another division would give other shares.", "zero_of_the_shifts": "The blank only adds HfO₂ to HfO₂, which should shift nothing, yet its vacuum step lies 0.26 ± 0.05 V from that of the stack with no layer, for an unknown cause. So the zero of these shifts is unsure by about that much, and those from the blank were mostly more negative than the measured ones.", "threshold_shift_of_all_cells_V": {"mean": -0.67, "standard_error": 0.084, "cells": 128, "mean_from_the_stack_with_no_layer": -0.406}, "r2SCAN": {"vacuum_step_hafnia_less_silica_eV": -0.084, "slab_gap_eV": 2.623, "highest_filled_state_shares": {"Si": 0.0, "O": 0.94, "Hf": 0.04, "Ca": 0.02, "W": 0.0}, "lowest_empty_state_shares": {"Si": 0.03, "O": 0.36, "Hf": 0.0, "Ca": 0.0, "W": 0.61}, "threshold_shift_V": -1.32, "largest_force_left_eV_per_angstrom": 0.403, "dopants": {"Ca": {"effective_coordination_number": 5.27, "oxygen_bond_angstrom": 2.348, "share_of_its_oxygens_on_Si": 0.48, "share_of_its_oxygens_on_Hf": 0.52}, "W": {"effective_coordination_number": 4.65, "oxygen_bond_angstrom": 1.844, "share_of_its_oxygens_on_Si": 0.56, "share_of_its_oxygens_on_Hf": 0.22}}, "Si_O_Si_bridges": 42, "oxygens_on_one_Si": 13, "O_O_bonds": 0}, "structure_from_the_learned_potentials": {"cell_angstrom": [10.5, 10.5, 29.0], "elements": "Si O Si O O Si Si O Si O O O O Si O Si O O O O Si O Si O O Si Si Si O O O O Si O O Si O O O Si O O O Si O Si O O O O O O O Si Si O O O O O O O Si Si Si O Si O O Si O O O Hf O O O Hf Hf O Hf O O O O O O O O O O Hf O O O Hf O O O Hf O O O O O Hf O O O Hf O Hf O Hf Hf O Hf O O O O O Hf Hf O Hf Hf O O O Hf O Hf Hf O O Hf O O O Hf O Hf Hf Ca O Ca O O O O Ca W O O O O O O Ca Ca Ca O W", "tags": "00001100011011111111101000011110101011010100110101001100111000000000110012211121221212212221111111212211222122122122121112221111221221122122211111111111111111111111", "positions_angstrom": [[4.75, 7.036, 8.579], [2.42, 5.132, 5.833], [0.911, 1.338, 6.098], [9.968, 1.146, 5.329], [8.67, 10.471, 13.985], [7.582, 5.914, 9.204], [4.015, 5.354, 6.211], [6.361, 6.863, 8.789], [9.177, 10.267, 5.762], [10.472, 8.398, 9.889], [5.996, 0.383, 14.107], [8.077, 5.046, 7.932], [1.146, 3.189, 12.653], [4.735, 0.678, 10.562], [5.106, 3.401, 14.074], [9.204, 7.908, 10.916], [2.799, 4.22, 10.334], [0.339, 3.657, 10.105], [4.257, 0.952, 8.968], [2.324, 8.698, 9.192], [1.556, 4.639, 9.445], [4.184, 5.686, 7.82], [3.357, 8.501, 10.432], [8.884, 2.545, 8.044], [4.571, 6.675, 5.423], [6.017, 2.934, 6.186], [1.333, 4.062, 6.427], [7.485, 0.915, 14.53], [2.567, 8.357, 11.799], [7.096, 4.984, 13.217], [4.508, 9.596, 10.74], [9.097, 10.41, 7.402], [10.376, 3.277, 11.718], [2.568, 8.235, 5.442], [3.848, 1.626, 11.442], [8.727, 3.839, 7.07], [8.74, 9.481, 11.298], [6.348, 0.987, 10.102], [7.56, 3.459, 5.981], [8.0, 5.351, 11.918], [10.188, 4.301, 6.433], [7.781, 0.686, 16.14], [1.618, 2.688, 5.592], [0.97, 7.788, 8.795], [1.189, 6.182, 9.078], [9.756, 0.277, 11.332], [4.386, 8.223, 7.519], [9.531, 1.828, 11.803], [6.209, 0.022, 7.438], [10.077, 0.656, 9.752], [0.701, 8.116, 7.26], [10.209, 9.089, 5.242], [9.355, 4.498, 12.058], [4.85, 10.144, 14.992], [6.171, 10.5, 5.808], [0.667, 1.459, 7.698], [7.254, 4.98, 10.506], [7.601, 2.483, 14.133], [4.143, 7.145, 10.054], [5.818, 1.536, 5.346], [7.659, 10.104, 5.232], [1.819, 3.884, 7.948], [4.148, 8.184, 5.896], [5.887, 1.155, 8.547], [1.2, 8.951, 5.956], [4.926, 4.071, 5.793], [9.696, 1.158, 8.288], [5.078, 9.391, 5.306], [8.171, 6.981, 12.038], [6.634, 3.802, 14.28], [1.77, 10.483, 5.968], [5.759, 2.565, 7.756], [1.515, 7.901, 20.182], [4.31, 2.546, 23.344], [0.309, 9.549, 21.756], [6.906, 7.844, 20.104], [4.493, 7.423, 19.353], [0.11, 9.665, 19.565], [6.976, 7.795, 22.241], [9.587, 7.7, 19.32], [4.312, 6.044, 23.343], [3.166, 0.796, 23.766], [7.299, 6.093, 18.007], [5.608, 7.794, 23.713], [4.845, 6.358, 14.259], [0.312, 6.048, 21.755], [5.56, 9.548, 21.757], [9.668, 4.285, 16.133], [0.357, 4.295, 23.71], [8.086, 2.545, 21.952], [8.088, 6.046, 21.95], [0.265, 5.998, 19.65], [3.947, 2.252, 18.497], [6.669, 2.651, 17.923], [2.442, 3.446, 15.929], [2.675, 7.939, 18.497], [2.218, 7.272, 13.986], [3.375, 7.331, 16.58], [8.416, 4.296, 23.763], [5.951, 5.993, 19.608], [5.557, 2.547, 21.757], [3.168, 7.796, 23.765], [8.516, 8.065, 16.088], [9.494, 4.558, 19.082], [0.306, 2.544, 21.753], [9.561, 2.544, 23.34], [3.165, 4.296, 23.768], [6.418, 0.83, 19.957], [5.607, 4.295, 23.713], [9.564, 9.545, 23.344], [6.705, 9.512, 18.1], [9.561, 6.044, 23.34], [0.36, 0.797, 23.712], [8.208, 4.152, 17.433], [1.724, 4.296, 22.24], [2.838, 9.547, 21.953], [9.559, 9.948, 15.761], [5.56, 6.045, 21.756], [4.683, 4.652, 18.958], [9.232, 0.81, 19.868], [1.359, 4.238, 20.168], [8.418, 0.798, 23.768], [4.312, 9.546, 23.342], [6.974, 0.796, 22.242], [0.609, 10.173, 12.107], [8.081, 8.011, 18.039], [5.441, 9.349, 19.646], [1.286, 9.308, 17.961], [2.835, 2.547, 21.955], [2.839, 6.045, 21.953], [5.457, 2.782, 19.555], [5.608, 0.797, 23.715], [1.724, 0.795, 22.238], [0.592, 2.876, 16.11], [0.378, 0.939, 15.835], [8.086, 9.546, 21.959], [1.726, 7.796, 22.239], [1.303, 0.81, 20.038], [8.417, 7.793, 23.767], [0.359, 7.797, 23.711], [6.974, 4.296, 22.239], [1.141, 2.59, 18.01], [7.828, 0.871, 18.315], [10.47, 2.536, 19.598], [2.536, 0.718, 17.726], [3.57, 9.424, 14.17], [4.649, 2.793, 16.244], [8.727, 6.934, 9.655], [1.584, 6.2, 18.216], [0.426, 8.956, 14.578], [9.157, 2.362, 17.892], [2.664, 4.216, 18.233], [1.128, 8.572, 12.983], [3.733, 9.73, 18.85], [4.28, 0.594, 16.113], [5.456, 8.631, 15.378], [9.256, 9.846, 17.862], [10.452, 7.544, 12.19], [6.88, 4.485, 15.746], [7.114, 6.918, 14.726], [2.303, 2.001, 9.632], [3.34, 3.557, 12.57], [6.871, 4.258, 20.191], [3.8, 7.612, 14.886]]}, "structure_after_r2SCAN": {"cell_angstrom": [10.5, 10.5, 29.0], "elements": "Si O Si O O Si Si O Si O O O O Si O Si O O O O Si O Si O O Si Si Si O O O O Si O O Si O O O Si O O O Si O Si O O O O O O O Si Si O O O O O O O Si Si Si O Si O O Si O O O Hf O O O Hf Hf O Hf O O O O O O O O O O Hf O O O Hf O O O Hf O O O O O Hf O O O Hf O Hf O Hf Hf O Hf O O O O O Hf Hf O Hf Hf O O O Hf O Hf Hf O O Hf O O O Hf O Hf Hf Ca O Ca O O O O Ca W O O O O O O Ca Ca Ca O W", "tags": "00001100011011111111101000011110101011010100110101001100111000000000110012211121221212212221111111212211222122122122121112221111221221122122211111111111111111111111", "positions_angstrom": [[4.75, 7.036, 8.579], [2.42, 5.132, 5.833], [0.911, 1.338, 6.098], [9.968, 1.146, 5.329], [8.244, 10.725, 13.832], [7.611, 5.962, 9.174], [4.015, 5.354, 6.211], [6.361, 6.863, 8.789], [9.177, 10.267, 5.762], [10.511, 8.403, 9.913], [5.518, 0.678, 13.854], [8.077, 5.046, 7.932], [0.836, 3.26, 12.734], [4.667, 0.666, 10.54], [4.71, 3.732, 13.849], [9.223, 7.983, 10.938], [2.684, 4.155, 10.336], [0.193, 3.755, 10.101], [4.242, 0.939, 8.926], [2.334, 8.688, 9.13], [1.472, 4.634, 9.44], [4.184, 5.686, 7.82], [3.302, 8.491, 10.429], [8.884, 2.545, 8.044], [4.571, 6.675, 5.423], [6.017, 2.934, 6.186], [1.333, 4.062, 6.427], [7.021, 1.167, 14.315], [2.409, 8.392, 11.724], [6.83, 5.197, 13.05], [4.47, 9.582, 10.72], [9.097, 10.41, 7.402], [10.161, 3.348, 11.684], [2.568, 8.235, 5.442], [3.696, 1.586, 11.372], [8.727, 3.839, 7.07], [8.715, 9.564, 11.217], [6.287, 1.008, 10.12], [7.56, 3.459, 5.981], [7.874, 5.463, 11.85], [10.188, 4.301, 6.433], [7.282, 1.082, 15.919], [1.618, 2.688, 5.592], [0.97, 7.788, 8.795], [1.167, 6.177, 9.047], [9.69, 0.377, 11.311], [4.386, 8.223, 7.519], [9.306, 1.924, 11.681], [6.209, 0.022, 7.438], [10.117, 0.701, 9.742], [0.701, 8.116, 7.26], [10.209, 9.089, 5.242], [9.187, 4.579, 12.092], [4.182, 10.772, 14.715], [6.171, 10.5, 5.808], [0.667, 1.459, 7.698], [7.214, 5.022, 10.437], [7.181, 2.722, 13.845], [4.117, 7.144, 10.046], [5.818, 1.536, 5.346], [7.659, 10.104, 5.232], [1.819, 3.884, 7.948], [4.148, 8.184, 5.896], [5.887, 1.155, 8.547], [1.2, 8.951, 5.956], [4.926, 4.071, 5.793], [9.696, 1.158, 8.288], [5.078, 9.391, 5.306], [8.155, 7.067, 12.003], [6.247, 4.036, 14.05], [1.77, 10.483, 5.968], [5.759, 2.565, 7.756], [0.88, 8.484, 19.843], [3.62, 3.105, 23.018], [-0.38, 10.108, 21.43], [6.216, 8.362, 19.748], [3.74, 7.982, 19.23], [-0.511, 10.215, 19.266], [6.286, 8.355, 21.915], [8.928, 8.242, 19.102], [3.623, 6.604, 23.017], [2.477, 1.356, 23.44], [6.673, 6.628, 17.656], [4.919, 8.353, 23.387], [4.92, 7.008, 14.346], [-0.378, 6.607, 21.429], [4.87, 10.107, 21.431], [9.044, 4.866, 15.87], [-0.333, 4.855, 23.384], [7.396, 3.105, 21.626], [7.398, 6.605, 21.624], [-0.398, 6.549, 19.343], [3.247, 2.807, 18.27], [6.034, 3.108, 17.639], [1.889, 4.129, 15.609], [2.024, 8.477, 18.161], [2.079, 7.504, 14.056], [3.127, 7.501, 16.56], [7.726, 4.855, 23.437], [5.226, 6.541, 19.23], [4.868, 3.106, 21.431], [2.478, 8.356, 23.439], [8.155, 8.497, 15.917], [8.836, 5.099, 18.846], [-0.383, 3.104, 21.427], [8.872, 3.104, 23.014], [2.476, 4.856, 23.442], [5.737, 1.369, 19.656], [4.918, 4.854, 23.387], [8.875, 10.104, 23.018], [6.102, 10.041, 17.847], [8.871, 6.604, 23.014], [-0.33, 1.356, 23.386], [7.597, 4.617, 17.236], [1.035, 4.855, 21.914], [2.148, 10.106, 21.627], [9.215, 10.376, 15.609], [4.871, 6.604, 21.43], [4.161, 5.182, 18.305], [8.604, 1.343, 19.612], [0.729, 4.805, 19.834], [7.729, 1.357, 23.442], [3.622, 10.105, 23.016], [6.285, 1.355, 21.916], [0.576, 10.42, 12.085], [7.462, 8.536, 17.797], [4.757, 9.879, 19.318], [0.63, 9.847, 17.579], [2.146, 3.106, 21.629], [2.149, 6.604, 21.627], [4.812, 3.291, 19.24], [4.918, 1.357, 23.389], [1.035, 1.354, 21.912], [0.063, 3.503, 15.678], [-0.148, 1.524, 15.577], [7.397, 10.106, 21.633], [1.037, 8.355, 21.913], [0.681, 1.371, 19.674], [7.728, 8.352, 23.441], [-0.331, 8.356, 23.385], [6.284, 4.855, 21.913], [0.489, 3.227, 17.613], [7.209, 1.368, 18.056], [9.878, 3.076, 19.265], [1.892, 1.311, 17.325], [3.057, 9.775, 13.928], [4.118, 3.575, 16.063], [8.741, 6.982, 9.656], [0.872, 6.787, 17.866], [0.231, 9.365, 14.554], [8.522, 2.882, 17.663], [2.018, 4.837, 17.9], [1.115, 8.864, 13.075], [3.177, 10.226, 18.254], [3.508, 1.437, 15.534], [4.709, 9.451, 15.6], [8.653, 10.363, 17.642], [10.382, 7.844, 12.306], [6.388, 4.745, 15.51], [7.292, 6.889, 14.66], [2.264, 1.96, 9.55], [3.011, 3.491, 12.516], [6.136, 4.834, 19.86], [3.641, 8.034, 14.947]]}, "run_times": ["melt and quench of 2 cells with the learned potential PET-MAD, 64 runs (164 atoms): 2,000 to 4,723 s each on 4 vCPUs (AMD EPYC, Intel Xeon).", "r²SCAN relaxation, 128 runs (164 atoms): 108 to 701 s each on 16 vCPUs (AMD EPYC, Intel Xeon).", "HSE06 single point, 4 runs (164 atoms): 412 to 460 s each on 16 vCPUs (AMD EPYC)."]}